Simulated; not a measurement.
{"formula": "RuPtAg", "space_group": "P4/nmm", "property": "orbital make-up of the electronic states", "method": {"name": "r²SCAN, with Löwdin's projections of the states", "program": "our DFT code", "known_error": "In our tests on 61 crystals, our DFT code and VASP agreed within 0.05 eV on a centre and 1 point on a share nine times in ten, but another choice of orbitals often changes a share by 10 to 60% of itself, and typically moves a centre by 0.1 eV, or by 0.3 for an early metal's d and 0.7 for a metal's p."}, "notes": ["Our DFT code projects the states on free atoms' orbitals, made orthogonal by Löwdin's method, and our own script averages over energy, so counts and shares are approximate.", "A shell's centre is the mean energy of the middle 80% of its filled states, over all its element's atoms, and its marks are the means around their 10% and 90% points. Its count includes its share of the bonds, so a formally empty shell has one too.", "Energies are from the Fermi level, and states are counted down to −12 eV. A shell may have gaps between its marks, so its centre is a mean and needn't be a level. Weight in a distant band can pull a mark far out, and the centre too.", "Densities of states are of both spins, and are converged to about 5%, except beside narrow peaks and in dips. Those at the Fermi level are averaged over about 0.1 eV, so beside a steep edge they take in its tail.", "The rest of the states lies in shells that aren't named, such as most elements' outer s, or in no orbital, as between the atoms. Most metals' empty p shells aren't projected on, so their neighbours' counts and shares take in part of that weight.", "These states are calculated without spin–orbit coupling, which would split Pt 5d."], "values": {"filled_shells": {"Ru 4d": {"electrons_per_atom": 7.1, "centre_eV": -3.13, "lower_mark_eV": -5.7, "upper_mark_eV": -0.6}, "Pt 5d": {"electrons_per_atom": 9.0, "centre_eV": -3.34, "lower_mark_eV": -5.9, "upper_mark_eV": -1.0}, "Ag 4d": {"electrons_per_atom": 9.9, "centre_eV": -4.64, "lower_mark_eV": -6.2, "upper_mark_eV": -2.9}}, "states_at_the_fermi_level_per_eV_per_atom": 0.64, "mean_states_per_eV_per_atom_in_ranges_from_the_fermi_level": {"−1.5 to 0 eV": 0.88, "−0.3 to 0 eV": 0.73, "0 to 0.3 eV": 0.67, "0 to 1.5 eV": 0.72}, "shares_at_the_fermi_level_percent": {"Ru 4d": 54, "Pt 5d": 25, "Ag 4d": 3, "the rest": 18}, "states_at_the_fermi_level_per_eV_per_atom_of_its_element": {"Ru 4d": 1.05, "Pt 5d": 0.47, "Ag 4d": 0.061}}, "structure": {"origin_choice": 2, "cell": {"a": 2.744, "c": 12.124}, "sites": [["Ru", "2c", 0.25, 0.25, 0.072], ["Pt", "2c", 0.25, 0.25, 0.768], ["Ag", "2c", 0.25, 0.25, 0.4097]], "relaxed_in": "r²SCAN", "starting_structure": "a calculated one from the Alexandria database"}, "ground_state": {"method": "r²SCAN", "program": "our DFT code", "energy_above_hull_meV_per_atom": 48, "magnetic_order": "none"}, "notes_on_the_results": {"notes": ["Within 1.5 eV of the Fermi level the density of states, per eV and atom and averaged over about 0.1 eV, is highest (1.15) at −1.35 eV. Within 1.5 eV of the Fermi level it is lowest (0.55) at the upper end of that range."]}, "run_times": {"this_property": ["Our DFT code, r²SCAN single point with density of states (6 atoms, 507 k-points, 3,456-point k-mesh for the density of states): 38 s on 4 vCPUs (AMD EPYC)."]}}